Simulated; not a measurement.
{"formula": "Sc4CSe", "space_group": "C2/c", "property": "relaxed structure and formation energy", "method": {"name": "r²SCAN", "program": "dft", "known_error": "On alloys and other crystals with few anions or none in our tests, it missed measured formation enthalpies by 0.05 eV per atom and volumes by 1.5% on average. Its competing phases and elements may have used any of our builds. Put on one zero, their energies agreed within 0.13 meV per atom in nine of ten, but about one magnetic run in fifty ended in another state."}, "notes": ["A learned potential took the relaxation's first steps, and DFT finished it. No distortion of lower symmetry was looked for, except any that an order of spins or orbitals brings, so the crystal may be unstable against one.", "The hull is built from a list of measured and predicted phases of these elements, in the same method. Most of those were relaxed by a learned potential and then loosely by DFT, which in a few left the potential's cell as it was.", "In our tests the cohesive energies of 22 transition metals missed by 0.4 eV per atom on average, and a compound carries its elements' errors in proportion.", "The states at the Fermi level are averaged over about 0.1 eV.", "A label such as Sc1 counts that element's sites, in the structure's order.", "The formation energy is relative to hcp Sc (ferromagnetic in r²SCAN, unlike the real metal; the moments lower that metal by about 40 meV per Sc atom), graphite and trigonal Se.", "Our list of phases has no other structure of this formula, so none was compared."], "caution": "Some of these results are doubtful; see the notes after them.", "values": {"formation_energy_eV_per_atom": -0.864, "energy_above_hull_meV_per_atom": 64, "cohesive_energy_eV_per_atom": 5.24, "band_gap_eV": 0.0, "states_at_fermi_level_per_eV_per_atom": 0.75, "unenhanced_sommerfeld_coefficient_mJ_per_K2_per_mol_of_atoms": 1.76, "density_g_per_cm3": 3.72, "volume_Å3_per_atom": 20.14, "magnetic_order": "ferromagnetic", "kind_of_order_is_decided_in_this_method": false, "net_moment_μB_per_formula_unit": 0.27, "dimensions_of_bonding": 3, "is_polar": false, "nearest_neighbours_Å": {"Sc–C": 2.27, "Sc–Se": 2.62}, "neighbours": {"Sc1": "1 C at 2.28 Å, 1 Se at 2.62 Å (C–Sc–Se 95°) and 10 Sc at 2.97 to 3.65 Å", "Sc2": "2 C at 2.27 and 2.33 Å (96° apart), 2 Se at 2.69 and 2.70 Å and 9 Sc at 3.07 to 3.65 Å", "C": "6 Sc (2 at 2.27, 2 at 2.28 and 2 at 2.33 Å) [CSc₆ octahedron, angles 81 to 94°]", "Se": "6 Sc (2 at 2.62, 2 at 2.69 and 2 at 2.70 Å) [SeSc₆ octahedron, angles 77 to 110°]"}, "lowest_mixture_of_other_formulas": [{"formula": "Sc6C3Se2", "space_group": "C2/m", "share_of_atoms": 0.564, "formation_energy_eV_per_atom": -1.18, "structure_is_from": "Alexandria"}, {"formula": "Sc", "share_of_atoms": 0.282}, {"formula": "Sc6CSe5", "space_group": "C2/m", "share_of_atoms": 0.154, "formation_energy_eV_per_atom": -1.71, "structure_is_by_analogy": true}], "energy_above_that_mixture_meV_per_atom": 64}, "structure": {"cell": {"a": 7.245, "b": 13.508, "c": 5.985, "beta": 124.41}, "sites": [["Sc", "8f", 0.1936, 0.1904, 0.2273], ["Sc", "8f", 0.212, 0.0576, 0.7089], ["C", "4e", 0, 0.0619, 0.25], ["Se", "4e", 0, 0.5788, 0.25]], "relaxed_in": "r²SCAN", "before_relaxation": {"source": "a calculated one from the Alexandria database", "space_group": "C2/c", "cell": {"a": 7.269, "b": 13.503, "c": 5.992, "beta": 124.24}, "sites": [["Sc", "8f", 0.1925, 0.1909, 0.2254], ["Sc", "8f", 0.2114, 0.0574, 0.7088], ["C", "4e", 0, 0.0627, 0.25], ["Se", "4e", 0, 0.5794, 0.25]]}}, "notes_on_the_results": {"notes": ["Through its 1 C and 1 Se, Sc1 shares an edge with 1 Sc, and corners with 8 Sc (Sc–C/Se–Sc 81 to 174°). Through its 2 C and 2 Se, Sc2 shares edges with 5 Sc, and corners with 10 Sc (Sc–C/Se–Sc 87 to 177°).", "The magnetic order is undecided, since a rougher run with opposed spins, which are slight within the atomic spheres, ended near or below parallel spins and wasn't followed up. DFT often gives a metal weak moments that the real one lacks, so this one's may not be real."]}, "run_times": {"relaxation_and_ground_state": ["The learned potential PET-MAD, first guess at the structure, which DFT may not use (12 atoms): 11 s on 4 vCPUs (AMD EPYC).", "r²SCAN single point, 2 runs (12 atoms): 14 s (144 k-points, light settings) and 23 s (36 k-points, spin-polarised) on 4 vCPUs (AMD EPYC).", "r²SCAN single point, 9 runs (spin-polarised): from 13 s (12 atoms, 144 k-points, light settings) to 2.1 min (24 atoms, 80 k-points, light settings) on 16 vCPUs, summing to 6.0 min.", "r²SCAN relaxation, 2 runs (12 atoms, 175 k-points, spin-polarised, 6 steps): 55 to 60 s each on 16 vCPUs.", "r²SCAN single point with band energies (12 atoms, 384 k-points, bands at 280 k-points, spin-polarised): 82 s on 16 vCPUs (AMD EPYC).", "Together these used 2.5 vCPU-hours."]}}